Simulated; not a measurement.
{"series": "surface segregation, as the cover changes (dopant: P; crystal: Ge; face: (001)-2×1; in a cell of four dimers)", "what_changes": "the cover", "about": "These values are gathered from the members' own records, and the series may have further members that aren't given here. A pair of members is compared in the methods that have both. The methods disagree on it if two put it in opposite orders, each by more than any stated margin, and it's otherwise too close to tell if one is within that margin. Signs are counted likewise. A percentage is null where the mean size is within the margin. Agreement between methods doesn't show that they're right.", "quantities": [{"quantity": "the segregation energy from a deep layer to the lowest site in the outermost layer of the atoms that it replaces, with any cover left in place, in eV", "methods_and_checks": ["Plane-wave PAW DFT on slabs in the DFT code, with no zero-point terms. The structures were relaxed with r²SCAN+rVV10, and any other method is a single point on those. This sort of step missed our check against measurements. Against 6 measured segregation enthalpies on Si(001) and Ge(001), r²SCAN+rVV10 was off by 0.29 eV on average (53% of their mean size), and too low in 4. On the same structures the error was 0.30 eV (53%) in HSE06-D3(BJ), 0.26 eV (47%) in rev-vdW-DF2, 0.28 eV (51%) in RPBE. Of 9 differences over 0.3 eV between those cases, r²SCAN+rVV10 had the right sign in 8, and was off by 0.39 eV (72%) on average. The references are all one laboratory's, from growth that may not have reached equilibrium, and no compound was checked. RPBE has no dispersion term, so can put a state that dispersion binds, as it does a large adsorbed molecule, far too high. The methods' agreement is therefore also counted without it. "], "members": [{"member": "Cl", "note": "The program warned of one of its states in HSE06-D3(BJ).", "r²SCAN+rVV10": 0.21, "HSE06-D3(BJ)": 0.21, "rev-vdW-DF2": 0.16, "RPBE": 0.18}, {"member": "H", "r²SCAN+rVV10": -0.21, "HSE06-D3(BJ)": -0.22, "rev-vdW-DF2": -0.21, "RPBE": -0.21}, {"member": "none", "r²SCAN+rVV10": -0.83, "HSE06-D3(BJ)": -0.81, "rev-vdW-DF2": -0.58, "RPBE": -0.6}], "agreement": {"margin": 0.03, "all methods but RPBE": {"on_each_member's_sign": {"agree": 3, "disagree": 0}, "on_each_pair's_order": {"agree": 3, "disagree": 0}}, "all methods": {"on_each_member's_sign": {"agree": 3, "disagree": 0}, "on_each_pair's_order": {"agree": 3, "disagree": 0}}, "HSE06-D3(BJ) against r²SCAN+rVV10": {"on_each_member's_sign": {"agree": 3, "disagree": 0}, "on_each_pair's_order": {"agree": 3, "disagree": 0}, "mean_difference": 0.00333, "mean_absolute_difference_as_percent_of_the_mean_size": 2.4, "mean_absolute_difference_in_changes_between_members_as_percent_of_their_mean_size": 2.9}, "rev-vdW-DF2 against r²SCAN+rVV10": {"on_each_member's_sign": {"agree": 3, "disagree": 0}, "on_each_pair's_order": {"agree": 3, "disagree": 0}, "mean_difference": 0.0667, "mean_absolute_difference_as_percent_of_the_mean_size": 24.0, "mean_absolute_difference_in_changes_between_members_as_percent_of_their_mean_size": 28.8}, "RPBE against r²SCAN+rVV10": {"on_each_member's_sign": {"agree": 3, "disagree": 0}, "on_each_pair's_order": {"agree": 3, "disagree": 0}, "mean_difference": 0.0667, "mean_absolute_difference_as_percent_of_the_mean_size": 20.8, "mean_absolute_difference_in_changes_between_members_as_percent_of_their_mean_size": 25.0}}}, {"quantity": "the segregation energy from a deep layer to the lowest site in the second outermost layer of the atoms that it replaces, with any cover left in place, in eV", "methods_and_checks": ["Plane-wave PAW DFT on slabs in the DFT code, with no zero-point terms. The structures were relaxed with r²SCAN+rVV10, and any other method is a single point on those. This sort of step missed our check against measurements. Against 6 measured segregation enthalpies on Si(001) and Ge(001), r²SCAN+rVV10 was off by 0.29 eV on average (53% of their mean size), and too low in 4. On the same structures the error was 0.30 eV (53%) in HSE06-D3(BJ), 0.26 eV (47%) in rev-vdW-DF2, 0.28 eV (51%) in RPBE. Of 9 differences over 0.3 eV between those cases, r²SCAN+rVV10 had the right sign in 8, and was off by 0.39 eV (72%) on average. The references are all one laboratory's, from growth that may not have reached equilibrium, and no compound was checked. RPBE has no dispersion term, so can put a state that dispersion binds, as it does a large adsorbed molecule, far too high. The methods' agreement is therefore also counted without it. "], "members": [{"member": "Cl", "note": "The program warned of one of its states in HSE06-D3(BJ).", "r²SCAN+rVV10": -0.25, "HSE06-D3(BJ)": -0.24, "rev-vdW-DF2": -0.29, "RPBE": -0.31}, {"member": "H", "note": "On a finer k-mesh, r²SCAN+rVV10 gives -0.17 eV.", "r²SCAN+rVV10": -0.22, "HSE06-D3(BJ)": -0.24, "rev-vdW-DF2": -0.21, "RPBE": -0.23}, {"member": "none", "r²SCAN+rVV10": -0.57, "HSE06-D3(BJ)": -0.61, "rev-vdW-DF2": -0.48, "RPBE": -0.49}], "agreement": {"margin": 0.03, "all methods but RPBE": {"on_each_member's_sign": {"agree": 3, "disagree": 0}, "on_each_pair's_order": {"agree": 2, "disagree": 0, "too_close_to_tell": 1}}, "all methods": {"on_each_member's_sign": {"agree": 3, "disagree": 0}, "on_each_pair's_order": {"agree": 2, "disagree": 0, "too_close_to_tell": 1}}, "HSE06-D3(BJ) against r²SCAN+rVV10": {"on_each_member's_sign": {"agree": 3, "disagree": 0}, "on_each_pair's_order": {"agree": 2, "disagree": 0, "too_close_to_tell": 1}, "mean_difference": -0.0167, "mean_absolute_difference_as_percent_of_the_mean_size": 6.7, "mean_absolute_difference_in_changes_between_members_as_percent_of_their_mean_size": 14.3}, "rev-vdW-DF2 against r²SCAN+rVV10": {"on_each_member's_sign": {"agree": 3, "disagree": 0}, "on_each_pair's_order": {"agree": 2, "disagree": 0, "too_close_to_tell": 1}, "mean_difference": 0.02, "mean_absolute_difference_as_percent_of_the_mean_size": 13.5, "mean_absolute_difference_in_changes_between_members_as_percent_of_their_mean_size": 37.1}, "RPBE against r²SCAN+rVV10": {"on_each_member's_sign": {"agree": 3, "disagree": 0}, "on_each_pair's_order": {"agree": 2, "disagree": 0, "too_close_to_tell": 1}, "mean_difference": 0.00333, "mean_absolute_difference_as_percent_of_the_mean_size": 14.4, "mean_absolute_difference_in_changes_between_members_as_percent_of_their_mean_size": 40.0}}}, {"quantity": "the segregation energy from a deep layer to a bare top site, whose covering atom goes to the gas as half a molecule, in eV", "methods_and_checks": ["Plane-wave PAW DFT on slabs in the DFT code, with no zero-point terms. The structures were relaxed with r²SCAN+rVV10, and any other method is a single point on those. This sort of step missed our check against measurements. Against 6 measured segregation enthalpies on Si(001) and Ge(001), r²SCAN+rVV10 was off by 0.29 eV on average (53% of their mean size), and too low in 4. On the same structures the error was 0.30 eV (53%) in HSE06-D3(BJ), 0.26 eV (47%) in rev-vdW-DF2, 0.28 eV (51%) in RPBE. Of 9 differences over 0.3 eV between those cases, r²SCAN+rVV10 had the right sign in 8, and was off by 0.39 eV (72%) on average. The references are all one laboratory's, from growth that may not have reached equilibrium, and no compound was checked. RPBE has no dispersion term, so can put a state that dispersion binds, as it does a large adsorbed molecule, far too high. The methods' agreement is therefore also counted without it. "], "members": [{"member": "Cl", "note": "The program warned of one of its states in HSE06-D3(BJ).", "r²SCAN+rVV10": 0.66, "HSE06-D3(BJ)": 0.55, "rev-vdW-DF2": 0.75, "RPBE": 0.39}, {"member": "H", "note": "On a finer k-mesh, r²SCAN+rVV10 gives -0.87 eV.", "r²SCAN+rVV10": -0.84, "HSE06-D3(BJ)": -0.95, "rev-vdW-DF2": -0.66, "RPBE": -0.82}], "agreement": {"margin": 0.03, "all methods but RPBE": {"on_each_member's_sign": {"agree": 2, "disagree": 0}, "on_each_pair's_order": {"agree": 1, "disagree": 0}}, "all methods": {"on_each_member's_sign": {"agree": 2, "disagree": 0}, "on_each_pair's_order": {"agree": 1, "disagree": 0}}, "HSE06-D3(BJ) against r²SCAN+rVV10": {"on_each_member's_sign": {"agree": 2, "disagree": 0}, "on_each_pair's_order": {"agree": 1, "disagree": 0}, "mean_difference": -0.11, "mean_absolute_difference_as_percent_of_the_mean_size": 14.7, "mean_absolute_difference_in_changes_between_members_as_percent_of_their_mean_size": 0.0}, "rev-vdW-DF2 against r²SCAN+rVV10": {"on_each_member's_sign": {"agree": 2, "disagree": 0}, "on_each_pair's_order": {"agree": 1, "disagree": 0}, "mean_difference": 0.135, "mean_absolute_difference_as_percent_of_the_mean_size": 18.0, "mean_absolute_difference_in_changes_between_members_as_percent_of_their_mean_size": 6.0}, "RPBE against r²SCAN+rVV10": {"on_each_member's_sign": {"agree": 2, "disagree": 0}, "on_each_pair's_order": {"agree": 1, "disagree": 0}, "mean_difference": -0.125, "mean_absolute_difference_as_percent_of_the_mean_size": 19.3, "mean_absolute_difference_in_changes_between_members_as_percent_of_their_mean_size": 19.3}}}]}